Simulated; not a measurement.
{"formula": "CaPd7Bi2", "space_group": "I4/mmm", "property": "relaxed structure and formation energy", "method": {"name": "r²SCAN", "program": "dft", "known_error": "On compounds other than oxides and halides in our tests, it missed measured formation enthalpies by 0.06 eV per atom and volumes by 1.6% on average. Its competing phases and elements may have used any of our builds. Put on one zero, their energies agreed within 0.13 meV per atom in nine of ten, but about one magnetic run in fifty ended in another state."}, "notes": ["A learned potential took the relaxation's first steps, and DFT finished it. No distortion of lower symmetry was looked for, except any that an order of spins or orbitals brings, so the crystal may be unstable against one.", "The values with spin–orbit coupling rest on a further run, with no atom moved. All the others leave it out. In our tests on four compounds of Pb, formation energies lay 0.12 eV per atom below measured enthalpies on average without the coupling, and 0.03 below with it.", "The hull is built from a list of measured and predicted phases of these elements, in the same method. Most of those were relaxed by a learned potential and then loosely by DFT, which in a few left the potential's cell as it was.", "In our tests the cohesive energies of 22 transition metals missed by 0.4 eV per atom on average, and a compound carries its elements' errors in proportion.", "Without spin–orbit coupling, which lowers free atoms of Tl, Pb, Bi and Po, the cohesive energy is too high.", "The states at the Fermi level are averaged over about 0.1 eV.", "A label such as Pd1 counts that element's sites, in the structure's order.", "The formation energy is relative to fcc Ca, fcc Pd (ferromagnetic in r²SCAN, unlike the real metal; the moments lower that metal by about 10 meV per Pd atom) and rhombohedral Bi.", "Our list of phases has no other structure of this formula, so none was compared."], "structure": {"cell": {"a": 4.044, "c": 23.543}, "sites": [["Ca", "2a", 0, 0, 0], ["Pd", "2b", 0, 0, 0.5], ["Pd", "4d", 0, 0.5, 0.25], ["Pd", "8g", 0, 0.5, 0.0891], ["Bi", "4e", 0, 0, 0.3321]], "relaxed_in": "r²SCAN", "before_relaxation": {"source": "a calculated one from the Alexandria database", "space_group": "I4/mmm", "cell": {"a": 4.083, "c": 23.76}, "sites": [["Ca", "2a", 0, 0, 0], ["Pd", "2b", 0, 0, 0.5], ["Pd", "4d", 0, 0.5, 0.25], ["Pd", "8g", 0, 0.5, 0.0892], ["Bi", "4e", 0, 0, 0.3321]]}}, "values": {"formation_energy_eV_per_atom": -0.334, "energy_above_hull_meV_per_atom": 64, "cohesive_energy_eV_per_atom": 3.87, "band_gap_eV": 0.0, "states_at_fermi_level_per_eV_per_atom": 0.23, "unenhanced_sommerfeld_coefficient_mJ_per_K2_per_mol_of_atoms": 0.55, "density_g_per_cm3": 10.37, "volume_Å3_per_atom": 19.26, "magnetic_order": "none", "formation_energy_with_spin_orbit_eV_per_atom": -0.299, "band_gap_with_spin_orbit_eV": 0.0, "states_at_fermi_level_with_spin_orbit_per_eV_per_atom": 0.24, "dimensions_of_bonding": 3, "is_polar": false, "nearest_neighbours_Å": {"Pd–Bi": 2.74, "Ca–Pd": 2.86}, "neighbours": {"Ca": "12 Pd (4 at 2.86 and 8 at 2.91 Å) [cuboctahedron]", "Pd1": "4 Ca at 2.86 Å and 8 Pd at 2.91 Å [cuboctahedron]", "Pd2": "4 Bi at 2.80 Å and 4 Pd at 2.86 Å", "Pd3": "2 Bi at 2.74 Å, 6 Pd (4 at 2.86 and 2 at 2.91 Å) and 2 Ca at 2.91 Å", "Bi": "8 Pd (4 at 2.74 and 4 at 2.80 Å) [distorted cube]"}, "lowest_mixture_of_other_formulas": [{"formula": "Ca2Pd9Bi3", "space_group": "Cmcm", "share_of_atoms": 0.382, "formation_energy_eV_per_atom": -0.474, "structure_is_by_analogy": true}, {"formula": "CaPd6Bi", "space_group": "Fm-3m", "share_of_atoms": 0.364, "formation_energy_eV_per_atom": -0.417, "structure_is_from": "our own calculations"}, {"formula": "Pd5Bi2", "space_group": "C2/m", "share_of_atoms": 0.255, "formation_energy_eV_per_atom": -0.256, "structure_is_from": "the Materials Project"}], "energy_above_that_mixture_meV_per_atom": 64}, "notes_on_the_results": {"notes": ["No lower state came from starting with parallel spins.", "Its electrons could fill whole bands, but these overlap the next by at least 1.75 eV."]}, "run_times": {"relaxation_and_ground_state": ["The learned potential PET-MAD, first guess at the structure, which DFT may not use (10 atoms): 17 s on 4 vCPUs (Intel Xeon).", "r²SCAN single point, 5 runs (10 atoms): from 8 s (49 k-points, spin-polarised) to 15 s (576 k-points) on 4 vCPUs, summing to 59 s.", "r²SCAN relaxation (10 atoms, 243 k-points, 4 steps): 13 s on 16 vCPUs (Intel Xeon).", "r²SCAN single point with band energies (10 atoms, 256 k-points, bands at 106 k-points): 15 s on 16 vCPUs (Intel Xeon).", "r²SCAN single point with density of states (10 atoms, 147 k-points, 1,176-point k-mesh for the density of states): 6 s on 16 vCPUs (AMD EPYC).", "r²SCAN+SOC single point with density of states (10 atoms, 147 k-points, 1,176-point k-mesh for the density of states): 59 s on 16 vCPUs (Intel Xeon).", "Together these used 30 vCPU-minutes."]}}